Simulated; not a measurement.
{"formula": "BaSrCa2Cu", "space_group": "P4/mmm", "property": "magnetic moments under pressure", "method": {"name": "r²SCAN, from cells of slightly less and more volume with the shape and atoms relaxed, at 0 K", "program": "dft", "known_error": "In our tests of r²SCAN on three strongly magnetic metals, the net moment's fall with pressure was within 12% of the measured one in two of them, but three times too small in YFe₂, and in 29 crystals whose d ln m/d ln V was 1 or more, another meta-GGA found no magnetic order in half, and typically differed by a factor of two in the rest."}, "notes": ["The remaining notes are on the crystal's structure and ground state.", "r²SCAN can give a metal moments that are too large, or that the real one lacks, and can choose the wrong order."], "values": {"log_moment_slope_with_log_volume": 0.14, "hydrostatic_bulk_modulus_GPa": 18.4}, "structure": {"cell": {"a": 5.906, "c": 6.111}, "sites": [["Ba", "1a", 0, 0, 0], ["Sr", "1c", 0.5, 0.5, 0], ["Ca", "2e", 0, 0.5, 0.5], ["Cu", "1d", 0.5, 0.5, 0.5]], "relaxed_in": "r²SCAN", "starting_structure": "a calculated one from the Alexandria database"}, "ground_state": {"method": "r²SCAN", "program": "dft", "energy_above_hull_meV_per_atom": 64, "magnetic_order": "ferromagnetic"}, "notes_on_the_results": {"notes": ["With 2% less and more volume (steps of 0.02 in ln V), and the shape and atoms relaxed, in the same magnetic order, the pressure changes by +0.38 and −0.35 GPa, which is a bulk modulus of 18.4 GPa. Each 1% of volume changes a by 0.33% and c by 0.33%.", "The integral of the spin density's size, which is 0.35 μB per atom, changes by −0.34% when squeezed and by +0.21% when stretched, so d ln m/d ln V is 0.14. The net moment changes by +0.014 and −0.014 μB per formula unit."]}, "run_times": {"this_property": ["r²SCAN relaxation in a fixed cell, 7 runs (5 atoms, 392 k-points, spin-polarised, 1 step): 11 to 33 s each on 16 vCPUs (Intel Xeon), summing to 2.7 min."]}}